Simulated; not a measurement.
{"formula": "MgCoRhSn", "space_group": "F-43m", "property": "altermagnetism and spin splitting", "method": {"name": "r²SCAN", "program": "dft", "known_error": "Its classing of a given order agreed with a second analysis for all 137 antiferromagnets in our tests, so it is as sure as the calculated order and structure."}, "notes": ["The values leave out spin–orbit coupling.", "The remaining notes are on the crystal's structure and ground state.", "r²SCAN puts the magnetic metals Cr, Fe and Co too low in energy beside many of their compounds, so one that has been made can seem unstable, most of all where that element is among its competing phases.", "r²SCAN can give a metal moments that are too large, or that the real one lacks, and can choose the wrong order."], "caution": "The crystal's structure or ground state is in some doubt; see the notes after the results.", "structure": {"cell": {"a": 6.231}, "sites": [["Mg", "4a", 0, 0, 0], ["Co", "4c", 0.25, 0.25, 0.25], ["Rh", "4d", 0.75, 0.75, 0.75], ["Sn", "4b", 0.5, 0.5, 0.5]], "relaxed_in": "r²SCAN", "starting_structure": "a calculated one from the Open Quantum Materials Database"}, "values": {"is_altermagnet": false, "largest_spin_moment_within_a_sphere_μB": 1.42}, "ground_state": {"method": "r²SCAN", "program": "dft", "energy_above_hull_meV_per_atom": 60, "magnetic_order": "antiferromagnetic"}, "notes_on_the_results": {"notes": ["In the calculated order, spins are opposed in 2/3 of the Co–Co pairs at 4.41 Å and in 1/3 at 6.23 Å. The real crystal's pattern can be another.", "It isn't an altermagnet, since a translation takes one spin's atoms to the other's, which makes the two spins' bands the same at every k-point. None of the orders that were searched is one.", "The remaining notes are on the crystal's structure and ground state.", "In its magnetic order, a distortion strains the crystal by up to 1.4%, which is averaged out in the structure that is given."]}}